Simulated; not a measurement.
{"formula": "CaSnF6", "space_group": "Fm-3m", "property": "quasiparticle band gap", "method": {"name": "G₀W₀ from r²SCAN, without phonons or spin–orbit coupling, but for the values that name the coupling", "program": "dft", "known_error": "In our tests on 11 crystals to which it gave over 7 eV, G₀W₀ from r²SCAN missed the measured band gap by 0.45 eV on average and by up to 0.9, and was too wide in all five oxides and too narrow in three of four fluorides."}, "notes": ["For the gap with spin–orbit coupling, each band edge is moved as the coupling moves it in r²SCAN.", "Excitons absorb light below this gap: in our calculations on halides by 0.1 eV in a network with a narrow gap, as in PbI₂, and by 0.5 to 2.3 eV where the gap is wide or the complexes are separate, as in NaCl, LiF and Cs₂TiBr₆.", "The DFT code gives the quasiparticle levels, and our own scripts extrapolate them in plane waves and k-points and interpolate them onto a denser mesh of k-points."], "caution": "Some of these results are doubtful; see the notes after them.", "values": {"band_gap_eV": 10.98, "gap_type": "direct, or nearly so", "valence_top_at": "Γ", "conduction_bottom_at": "Γ", "least_direct_gap_eV": 10.98, "numerical_error_eV": 0.12, "quasiparticle_weight_at_valence_top": 0.81, "quasiparticle_weight_at_conduction_bottom": 0.89, "gap_between_the_same_states_in_r²SCAN_eV": 6.67, "gap_between_the_same_states_with_bare_exchange_eV": 18.5, "band_gap_with_spin_orbit_eV": 10.98, "least_direct_gap_with_spin_orbit_eV": 10.98}, "structure": {"cell": {"a": 8.427}, "sites": [["Ca", "4a", 0, 0, 0], ["Sn", "4b", 0.5, 0.5, 0.5], ["F", "24e", 0.2664, 0, 0]], "relaxed_in": "r²SCAN", "starting_structure": "a calculated one from the Materials Project"}, "ground_state": {"method": "r²SCAN", "program": "dft", "energy_above_hull_meV_per_atom": 0, "band_gap_eV": 6.67, "band_gap_with_spin_orbit_eV": 6.66, "magnetic_order": "none"}, "notes_on_the_results": {"notes": ["Other k-points, in another valley or along a flat band, lie so near an edge in energy that whether the gap is direct is too close to tell. Taken at face value, the valence band is about as high at X as at Γ.", "On 64 k-points, with the screening and the empty bands cut off at 100 eV, G₀W₀'s gap is an unconverged 10.47 eV. Extrapolating the mesh, from 16 and 64 points, changes that by −0.01 eV. Extrapolating the basis, by runs with harder PAW files and cutoffs of up to 260 eV on a coarser mesh, and by a remainder that is fitted to higher cutoffs in small cells, changes it by +0.53 eV. The numerical error is about ±0.12 eV, mostly from the basis.", "Leaving out phonons usually makes so wide a gap wider than the real one, but G₀W₀ itself can fall short here, and the two errors then partly cancel: against measured gaps with the phonons' narrowing removed, G₀W₀ from r²SCAN was 0.3 eV too narrow in MgO and 0.9 in LiF.", "Spin–orbit coupling changes r²SCAN's gap by under 0.02 eV."]}, "run_times": {"this_property": ["G₀W₀@r²SCAN quasiparticle energies with their ground state, 6 runs (8 atoms): from 7 s (4 k-points, 373 bands, 100 eV screening cutoff) to 32 s (4 k-points, 1,461 bands, 260 eV screening cutoff) on 4 vCPUs (AMD EPYC), summing to 96 s.", "r²SCAN single point with band energies (8 atoms, 4×4×4 k-mesh, bands at 4 k-points): 6 s on 4 vCPUs (AMD EPYC).", "r²SCAN+SOC single point with band energies (8 atoms, 4×4×4 k-mesh, with a search for the band edges over many further k-points): 6 s on 16 vCPUs (AMD EPYC).", "Together these used 8.4 vCPU-minutes."]}}